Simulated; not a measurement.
{"formula": "AgCoO2", "space_group": "P6_3/mmc", "property": "point defect", "of": {"defect": "S on O's site", "site": ["O", "4f", "1/3", "2/3", 0.1639]}, "method": {"name": "HSE06 supercell at one k-point, with the atoms held where r²SCAN left them after a search in PBEsol, and corrected for its size", "program": "VASP 6.6.1, with our DFT code for the band gap and the permittivities, and pydefect 0.10.1 for the correction"}, "notes": ["VASP then ran HSE06 on one of the defect's structures and on the perfect cell, with the atoms held. Those are the states that were stable in r²SCAN or might become so, and the hybrid hasn't tested any other charge. The valence-band top is the perfect cell's highest level, moved by r²SCAN's step from its k-point to the true top, and the gap of 2.8 eV is HSE06's by our DFT code.", "An electron that might trap itself beside it wasn't sought. Only the nearest neighbours are listed, so longer bonds may be left out. The host's Co may turn high-spin beside a defect, which wasn't sought, so lower states may have been missed.", "HSE06 may make the gap of a non-magnetic compound of Co far too wide, as it does pyrite's by over 1 eV, so levels may lie nearer one edge or both than is given.", "The remaining notes are on the crystal's structure and ground state.", "r²SCAN puts Cu's and Ag's filled d levels too high, so such a compound's gap is typically 0.8 to 1.5 eV too narrow, and can close."], "structure": {"cell": {"a": 2.859, "c": 24.565}, "sites": [["Ag", "2a", 0, 0, 0], ["Ag", "2c", "1/3", "2/3", 0.25], ["Co", "4f", "1/3", "2/3", 0.625], ["O", "4e", 0, 0, 0.0861], ["O", "4f", "1/3", "2/3", 0.1639]], "relaxed_in": "r²SCAN", "starting_structure": "a calculated one from the Materials Project"}, "values": {"host_band_gap_eV": 2.76, "stable_charges": [0], "transition_levels": []}, "ground_state": {"method": "r²SCAN", "program": "our DFT code", "energy_above_hull_meV_per_atom": 0, "magnetic_order": "none"}, "notes_on_the_results": {"notes": ["Charges from +2 to −2 were calculated, in a supercell of 144 atoms whose images lie 8.6 Å apart. There, at one mean-value k-point, away from Γ, VASP relaxed 16 defect structures with PBEsol, and then, with r²SCAN, the best at each charge that the defect held. A relaxation stops, often at its first step in the second functional, once it is predicted to gain under 4 meV more in the first or 8 meV in the second, and that gain is counted. One that runs out of steps may have up to 50 meV left. The size correction (after Kumagai and Oba) uses a static permittivity of 11.2 to 13.1 by axis. Of two sites it is on the one that is lowest at a charge of 0, by 0.00 eV in PBEsol. Its other charges were started only there, and on another site its levels may differ.", "The defect is neutral at every Fermi level, with no level found in the gap. No positive state was found to be stable in the gap. No negative state was found to be stable in the gap.", "Counting from the valence-band top, the study from r²SCAN's energies, in the same gap, has no level in the gap.", "At a charge of 0, it has 3 Co at 2.10 Å and 1 Ag at 2.21 Å, where O had 3 Co at 1.91 Å and 1 Ag at 2.12 Å."], "on_the_method": {"known_error": "This sort of defect wasn't checked systematically, but donors' levels deeper than 0.1 eV were 0.3 eV from measured ones on average, and anion vacancies' 0.5 eV."}}, "run_times": {"this_property": ["Our DFT code, r²SCAN single point (16 atoms, 64 k-points): 5 s on 4 vCPUs (AMD EPYC).", "Our DFT code, HSE06 single point with band energies (16 atoms, 200 k-points, bands at 4 k-points): 2.2 min on 16 vCPUs (Intel Xeon).", "Our DFT code, r²SCAN single point with band energies (16 atoms, 200 k-points, bands at 4 k-points): 9 s on 4 vCPUs (AMD EPYC).", "Our DFT code, r²SCAN DFPT Γ-point phonons, permittivity and Born charges with their ground state (16 atoms, 242 k-points, further k-points of its own for the field's response): 3.3 min on 16 vCPUs (Intel Xeon).", "pydefect, finite-size charge corrections, 12 runs: 2 to 3 s each on 4 vCPUs, summing to 25 s.", "Its runs, timed or not, include those on the perfect crystal, and the semilocal search for the defect's structures."]}}